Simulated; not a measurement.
{"formula": "ScMgRh5P2", "space_group": "P4/mmm", "property": "electric field gradients and quadrupole couplings", "method": {"name": "r²SCAN", "program": "dft", "known_error": "In our tests on 74 crystals, 83 quadrupole couplings of various elements lay typically 10% from the measured ones, and within 25% four times in five, though small ones can be far off."}, "notes": ["The gradients are for atoms at rest. Vzz is the tensor's principal value of largest size. A coupling is the size of eQVzz/h, for the isotope's tabulated quadrupole moment Q (Stone, IAEA, INDC(NDS)-0833, 2021). A site's number counts its element's sites in the structure's order."], "caution": "Some of these results are doubtful; see the notes after them.", "structure": {"cell": {"a": 4.012, "c": 8.184}, "sites": [["Sc", "1a", 0, 0, 0], ["Mg", "1b", 0, 0, 0.5], ["Rh", "1d", 0.5, 0.5, 0.5], ["Rh", "4i", 0, 0.5, 0.2644], ["P", "2h", 0.5, 0.5, 0.1365]], "relaxed_in": "r²SCAN", "starting_structure": "a calculated one from the Alexandria database"}, "values": {"sites": {"Sc": {"Vzz_1e21_V_per_m2": -4.19, "asymmetry": 0.0, "Vzz_axis": "along c", "isotope": "45Sc", "quadrupole_coupling_size_MHz": 22.3, "highest_NQR_line_MHz": 4.77}, "Mg": {"Vzz_1e21_V_per_m2": 0.19, "asymmetry": 0.0, "isotope": "25Mg", "quadrupole_coupling_size_MHz": 0.914, "highest_NQR_line_MHz": 0.274}, "Rh1": {"Vzz_1e21_V_per_m2": -1.03, "asymmetry": 0.0}, "Rh2": {"Vzz_1e21_V_per_m2": 2.2, "asymmetry": 0.76}, "P": {"Vzz_1e21_V_per_m2": 3.45, "asymmetry": 0.0}}}, "ground_state": {"method": "r²SCAN", "program": "dft", "energy_above_hull_meV_per_atom": 79, "magnetic_order": "none"}, "notes_on_the_results": {"notes": ["At Mg, Rh1, Rh2 and P, a coarser mesh of k-points may change the gradient by up to a quarter, or by 0.04 × 10²¹ V/m² where it is small."]}, "run_times": {"this_property": ["r²SCAN single point with electric field gradients (9 atoms, 2,800 k-points): 15 s on 16 vCPUs (AMD EPYC).", "r²SCAN single point with electric field gradients (9 atoms, 1,440 k-points): 36 s on 4 vCPUs (AMD EPYC).", "Together these used 6.4 vCPU-minutes."]}}